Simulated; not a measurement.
{"material": "amorphous SiO₂/largely crystalline HfO₂ with an oxide layer of 75% Te and 25% Dy", "family": "dipole layers between amorphous silica and largely crystalline hafnia", "design": {"dopant": "Te", "codopant": "Dy", "share": 25}, "added_cations_1e14_per_cm2": {"Dy": 1.81, "Te": 5.44}, "method": "Learned potentials made this structure. NEP89 quenched the two films, and PET-MAD relaxed them, and then, with every mass set to 25 u, melted the middle of the stack at 5000 K, held it at 3200 K for 4.5 ps, cooled it to 1400 K in 9 ps and then to 100 K, and relaxed it. r²SCAN in our DFT code at 500 eV (PAW, Γ point, dipole correction) then relaxed it for up to 12 steps, towards 0.12 eV/Å. Atoms tagged 0 stayed where the potentials put them, and those tagged 2 moved as one body. The undoped stacks' and crystalline oxides' values were calculated beforehand in our DFT code, with the same PAW files. A threshold shift is the vacuum step of a blank, which is the same stack with a layer of HfO₂, less this stack's. The learned potential is poor for open 4f shells, so it melted Y in place of Dy, and only the DFT relaxation tells the two apart. There Dy is trivalent, with its 4f electrons held in the core, so their levels are left out of the gap.", "check_against_measurements": "This method missed its check: for six elements, differences between mean shifts were 0.32 V off, where 0.25 was allowed and predicting no change gives 0.44. That supports a large change's direction, and not its size. The other quantities are unchecked. Measured with Dy alone, in other stacks: about −0.25 V from a 1 nm cap, of which an unknown share reached the interface (Van Elshocht et al., Journal of Vacuum Science and Technology B 27, 209, 2009). No measured shift was compared for Te.", "limits": "There is no silicon channel, gate metal or fixed charge, and the layer was put at the interface by hand. The potentials have no explicit long-range electrostatics. PET-MAD's energies favour large dipoles more than r²SCAN's do, so it probably exaggerates differences between layers. The slab's free faces can set its gap. The melt's height is fixed by an assumed volume for each oxide, which the added thickness mostly repeats.", "note": "This is one small glass. Its step scatters from glass to glass by 0.6 to 1.2 V, depending on the layer, so only the mean of many is a prediction. A state's shares are as our DFT code divides it among the atoms, and another division would give other shares.", "caution": "Some of these results are doubtful; see the notes after them.", "zero_of_the_shifts": "The blank only adds HfO₂ to HfO₂, which should shift nothing, yet its vacuum step lies 0.26 ± 0.05 V from that of the stack with no layer, for an unknown cause. So the zero of these shifts is unsure by about that much, and those from the blank were mostly more negative than the measured ones.", "threshold_shift_of_all_cells_V": {"mean": -0.775, "standard_error": 0.076, "cells": 127, "mean_from_the_stack_with_no_layer": -0.503}, "r2SCAN": {"vacuum_step_hafnia_less_silica_eV": -0.815, "slab_gap_eV": 2.556, "highest_filled_state_shares": {"Si": 0.0, "O": 0.93, "Hf": 0.04, "Dy": 0.0, "Te": 0.03}, "lowest_empty_state_shares": {"Si": 0.0, "O": 0.43, "Hf": 0.05, "Dy": 0.01, "Te": 0.52}, "threshold_shift_V": -0.98, "largest_force_left_eV_per_angstrom": 0.109, "dopants": {"Dy": {"effective_coordination_number": 4.62, "oxygen_bond_angstrom": 2.219, "share_of_its_oxygens_on_Si": 0.44, "share_of_its_oxygens_on_Hf": 0.33}, "Te": {"effective_coordination_number": 3.1, "oxygen_bond_angstrom": 1.911, "share_of_its_oxygens_on_Si": 0.21, "share_of_its_oxygens_on_Hf": 0.68}}, "Si_O_Si_bridges": 42, "oxygens_on_one_Si": 12, "O_O_bonds": 0}, "structure_from_the_learned_potentials": {"cell_angstrom": [10.5, 10.5, 30.0], "elements": "Si O O Si O O Si O O O O O O O O O O O Si Si O Si O O O O Si Si O O Si O O Si Si O Si O Si Si O O O O Si Si O O O O O O O Si Si O O O Si Si Si O O Si O O O Si O O O Si O O O O Hf O O O O Hf O O O O Hf O O O O O O Hf O Hf O O Hf O O O O Hf Hf Hf Hf Hf O Hf Hf Hf Hf O Hf Hf Hf O Hf O O O O Hf O Hf O O O O O O O O O O Hf O O Hf O Hf O O O Dy O Te Te O Dy O O O O O Te O Te Te O O O O O O Te", "tags": "00100110100011011001000010011011101100100111100001101101110010010111010111121121111211222212122221221222112121112122112211122111221212221122211211111111111111111111111", "positions_angstrom": [[9.808, 4.388, 6.216], [6.827, 3.411, 8.01], [0.016, 1.068, 14.732], [0.954, 9.727, 6.664], [6.502, 7.398, 5.668], [2.958, 5.001, 11.035], [2.925, 4.516, 9.454], [2.878, 5.903, 8.572], [5.761, 1.553, 12.962], [0.759, 0.532, 5.678], [5.803, 4.938, 6.22], [9.678, 7.114, 7.672], [5.634, 9.727, 14.185], [3.516, 8.462, 9.661], [9.866, 4.404, 7.831], [2.691, 9.913, 11.55], [1.006, 1.307, 10.932], [4.779, 7.23, 7.505], [6.358, 0.833, 6.652], [9.904, 1.454, 10.876], [8.28, 4.0, 5.822], [10.03, 7.358, 6.108], [0.396, 3.266, 5.723], [7.738, 0.859, 7.55], [6.648, 4.662, 10.227], [0.888, 8.255, 5.982], [6.811, 3.658, 6.414], [9.98, 0.011, 13.605], [5.128, 6.647, 9.896], [4.859, 0.7, 7.368], [10.407, 4.171, 9.365], [3.414, 3.686, 16.328], [8.517, 4.141, 13.954], [3.263, 0.778, 7.802], [5.879, 3.514, 9.334], [3.158, 4.906, 13.696], [3.914, 7.117, 8.848], [10.159, 9.804, 7.686], [5.15, 1.381, 11.48], [6.037, 6.415, 6.863], [4.265, 3.652, 8.829], [0.506, 9.337, 13.147], [5.919, 2.22, 10.328], [1.511, 3.753, 9.236], [2.133, 5.336, 12.42], [0.844, 1.93, 6.528], [7.196, 6.24, 8.022], [6.655, 10.052, 5.671], [10.175, 5.834, 5.542], [5.178, 10.299, 10.993], [1.729, 6.931, 12.642], [2.39, 1.992, 7.091], [9.411, 0.897, 12.334], [4.024, 9.112, 11.097], [7.415, 8.677, 6.065], [8.801, 9.817, 14.54], [10.116, 5.474, 10.22], [3.102, 0.883, 9.377], [9.21, 0.554, 8.197], [8.287, 7.394, 8.44], [2.523, 0.884, 10.877], [6.299, 2.237, 5.807], [8.869, 8.301, 5.42], [5.733, 0.826, 14.444], [10.222, 1.77, 7.728], [7.9, 7.278, 10.024], [9.648, 2.991, 10.359], [6.583, 6.279, 10.464], [7.6, 8.695, 7.707], [9.147, 0.49, 9.805], [2.43, 9.941, 7.332], [0.57, 7.727, 13.51], [4.786, 3.148, 19.42], [9.617, 7.075, 13.295], [6.222, 5.448, 20.845], [6.224, 9.006, 24.568], [8.872, 1.213, 15.932], [1.128, 4.778, 15.642], [2.726, 9.008, 24.57], [0.29, 2.93, 19.501], [7.85, 3.413, 19.309], [9.714, 9.532, 19.145], [7.078, 1.326, 15.201], [4.47, 6.603, 22.566], [4.521, 1.248, 15.448], [5.869, 5.991, 16.957], [4.469, 2.605, 24.142], [9.722, 6.567, 24.527], [0.972, 9.328, 22.757], [2.722, 3.754, 24.58], [1.187, 10.104, 18.533], [6.22, 1.312, 24.513], [2.257, 7.627, 17.28], [2.723, 10.443, 23.037], [0.965, 1.357, 22.557], [6.224, 10.443, 23.04], [4.468, 1.352, 22.556], [7.685, 6.099, 18.787], [9.724, 10.447, 23.043], [9.724, 9.01, 24.575], [9.655, 5.187, 20.876], [4.473, 9.326, 22.751], [7.973, 1.356, 22.561], [4.474, 7.859, 24.147], [1.411, 1.221, 20.065], [6.001, 9.468, 19.225], [0.97, 2.605, 24.147], [2.792, 3.992, 19.333], [6.217, 3.754, 24.57], [1.033, 6.609, 20.445], [7.788, 7.013, 20.455], [0.666, 6.227, 16.831], [7.975, 7.859, 24.147], [6.564, 8.789, 17.08], [6.221, 5.194, 23.046], [2.721, 5.194, 23.052], [4.274, 6.841, 20.417], [7.87, 8.904, 19.432], [0.973, 7.861, 24.152], [9.72, 1.315, 24.517], [2.655, 5.308, 20.956], [2.904, 0.122, 20.836], [2.533, 7.811, 20.388], [9.722, 5.197, 23.053], [7.976, 6.605, 22.565], [6.207, 4.69, 18.747], [10.102, 0.281, 20.612], [6.1, 3.303, 17.237], [7.973, 4.079, 22.76], [7.976, 9.328, 22.754], [4.945, 0.578, 18.535], [2.723, 6.566, 24.523], [6.003, 0.208, 20.863], [2.718, 1.312, 24.508], [0.972, 4.081, 22.765], [6.226, 6.564, 24.517], [4.528, 2.153, 17.254], [8.992, 0.065, 17.493], [4.468, 4.076, 22.755], [7.971, 2.608, 24.147], [9.72, 3.756, 24.579], [4.422, 1.442, 20.464], [2.668, 2.684, 20.855], [0.968, 6.608, 22.569], [9.187, 6.014, 16.244], [8.349, 8.143, 15.884], [2.652, 2.075, 18.424], [6.465, 8.335, 12.955], [2.309, 3.581, 14.806], [10.265, 8.259, 17.35], [9.299, 5.246, 12.206], [0.86, 7.675, 15.142], [4.618, 8.075, 18.563], [9.079, 3.136, 16.46], [4.219, 5.47, 18.943], [9.902, 7.756, 20.212], [1.402, 9.214, 16.779], [6.782, 6.436, 12.075], [7.992, 4.488, 15.692], [5.058, 7.625, 16.705], [1.214, 5.503, 18.652], [3.579, 1.87, 11.632], [0.823, 4.448, 12.683], [4.637, 8.095, 12.23], [6.674, 7.378, 14.58], [5.953, 7.998, 20.679], [9.214, 3.262, 20.534]]}, "structure_after_r2SCAN": {"cell_angstrom": [10.5, 10.5, 30.0], "elements": "Si O O Si O O Si O O O O O O O O O O O Si Si O Si O O O O Si Si O O Si O O Si Si O Si O Si Si O O O O Si Si O O O O O O O Si Si O O O Si Si Si O O Si O O O Si O O O Si O O O O Hf O O O O Hf O O O O Hf O O O O O O Hf O Hf O O Hf O O O O Hf Hf Hf Hf Hf O Hf Hf Hf Hf O Hf Hf Hf O Hf O O O O Hf O Hf O O O O O O O O O O Hf O O Hf O Hf O O O Dy O Te Te O Dy O O O O O Te O Te Te O O O O O O Te", "tags": "00100110100011011001000010011011101100100111100001101101110010010111010111121121111211222212122221221222112121112122112211122111221212221122211211111111111111111111111", "positions_angstrom": [[9.808, 4.388, 6.216], [6.827, 3.411, 8.01], [-0.04, 1.128, 14.68], [0.954, 9.727, 6.664], [6.502, 7.398, 5.668], [3.005, 5.007, 10.991], [2.938, 4.511, 9.428], [2.878, 5.903, 8.572], [5.875, 1.594, 12.781], [0.759, 0.532, 5.678], [5.803, 4.938, 6.22], [9.678, 7.114, 7.672], [5.542, 9.784, 13.957], [3.481, 8.458, 9.632], [9.866, 4.404, 7.831], [2.681, 9.938, 11.529], [1.007, 1.372, 10.94], [4.779, 7.23, 7.505], [6.358, 0.833, 6.652], [9.905, 1.536, 10.85], [8.28, 4.0, 5.822], [10.03, 7.358, 6.108], [0.396, 3.266, 5.723], [7.738, 0.859, 7.55], [6.628, 4.65, 10.224], [0.888, 8.255, 5.982], [6.811, 3.658, 6.414], [9.926, 0.094, 13.526], [5.128, 6.654, 9.879], [4.859, 0.7, 7.368], [10.465, 4.204, 9.33], [3.103, 3.756, 16.211], [8.474, 4.21, 13.701], [3.263, 0.778, 7.802], [5.874, 3.513, 9.31], [3.078, 5.056, 13.643], [3.914, 7.117, 8.848], [10.159, 9.804, 7.686], [5.166, 1.37, 11.363], [6.037, 6.415, 6.863], [4.265, 3.652, 8.829], [0.488, 9.478, 13.015], [5.939, 2.17, 10.202], [1.544, 3.728, 9.193], [2.138, 5.464, 12.303], [0.844, 1.93, 6.528], [7.196, 6.24, 8.022], [6.655, 10.052, 5.671], [10.175, 5.834, 5.542], [5.157, 10.286, 10.898], [1.773, 7.074, 12.38], [2.39, 1.992, 7.091], [9.369, 1.038, 12.298], [3.992, 9.12, 11.054], [7.415, 8.677, 6.065], [8.72, 9.892, 14.387], [10.256, 5.557, 10.114], [3.083, 0.886, 9.367], [9.21, 0.554, 8.197], [8.287, 7.394, 8.44], [2.513, 0.912, 10.869], [6.299, 2.237, 5.807], [8.869, 8.301, 5.42], [5.664, 0.874, 14.238], [10.222, 1.77, 7.728], [7.923, 7.237, 10.025], [9.67, 3.068, 10.32], [6.568, 6.265, 10.448], [7.6, 8.695, 7.707], [9.163, 0.534, 9.802], [2.43, 9.941, 7.332], [0.588, 7.848, 13.253], [4.588, 3.199, 18.974], [9.658, 7.208, 12.958], [6.041, 5.488, 20.4], [6.033, 9.053, 24.126], [8.755, 1.412, 15.777], [0.865, 4.79, 15.349], [2.535, 9.056, 24.128], [0.024, 2.943, 19.029], [7.593, 3.396, 18.939], [9.538, 9.58, 18.836], [6.948, 1.333, 15.104], [4.28, 6.65, 22.124], [4.359, 1.359, 15.076], [5.662, 6.153, 16.623], [4.278, 2.652, 23.7], [9.532, 6.614, 24.085], [0.782, 9.375, 22.315], [2.532, 3.801, 24.138], [0.976, 10.174, 18.221], [6.029, 1.36, 24.071], [2.07, 7.708, 17.102], [2.532, 10.49, 22.595], [0.774, 1.405, 22.115], [6.034, 10.491, 22.598], [4.278, 1.4, 22.115], [7.55, 6.071, 18.33], [9.533, 10.494, 22.601], [9.533, 9.058, 24.133], [9.429, 5.221, 20.424], [4.283, 9.373, 22.309], [7.782, 1.404, 22.119], [4.284, 7.906, 23.705], [1.199, 1.318, 19.726], [5.836, 9.515, 18.841], [0.779, 2.652, 23.705], [2.597, 4.057, 18.863], [6.027, 3.801, 24.128], [0.872, 6.661, 20.028], [7.631, 6.998, 20.001], [0.501, 6.334, 16.456], [7.785, 7.907, 23.706], [6.179, 8.998, 16.701], [6.03, 5.241, 22.604], [2.53, 5.242, 22.611], [4.092, 6.904, 20.005], [7.7, 8.81, 18.826], [0.782, 7.909, 23.71], [9.53, 1.362, 24.076], [2.472, 5.358, 20.509], [2.702, 0.183, 20.422], [2.35, 7.871, 20.01], [9.532, 5.244, 22.612], [7.785, 6.653, 22.123], [6.003, 4.743, 18.334], [9.854, 0.334, 20.282], [5.912, 3.412, 16.801], [7.783, 4.127, 22.318], [7.786, 9.375, 22.313], [4.782, 0.63, 18.131], [2.532, 6.614, 24.081], [5.826, 0.271, 20.437], [2.528, 1.359, 24.066], [0.781, 4.128, 22.323], [6.035, 6.611, 24.076], [4.377, 2.211, 16.908], [8.76, 0.156, 17.239], [4.277, 4.124, 22.313], [7.78, 2.655, 23.705], [9.529, 3.804, 24.137], [4.204, 1.494, 20.031], [2.464, 2.779, 20.442], [0.778, 6.655, 22.127], [9.032, 6.222, 15.888], [8.104, 8.394, 15.865], [2.486, 2.032, 18.108], [6.456, 8.391, 12.813], [2.132, 3.67, 14.587], [10.133, 8.392, 16.97], [9.277, 5.363, 12.018], [0.958, 7.694, 14.848], [4.387, 8.164, 18.21], [8.881, 3.356, 16.23], [4.024, 5.537, 18.524], [9.723, 7.809, 19.853], [1.309, 9.298, 16.513], [6.764, 6.454, 12.045], [7.859, 4.691, 15.366], [4.773, 7.723, 16.355], [1.034, 5.54, 18.248], [3.61, 1.88, 11.585], [0.82, 4.579, 12.562], [4.625, 8.091, 12.152], [6.623, 7.492, 14.436], [5.816, 8.028, 20.261], [8.996, 3.294, 20.11]]}, "notes_on_the_results": {"known_limit": "Where our DFT code holds a lanthanide's 4f shell in the core, it uses pslibrary's PAW files with an added f projector. That projector was set by agreement with VASP, so a repeat in VASP isn't wholly independent. "}, "run_times": ["melt and quench of 2 cells with the learned potential PET-MAD, 64 runs (167 atoms): 2,079 to 9,464 s each on 4 vCPUs (AMD EPYC, Intel Xeon).", "r²SCAN relaxation in our DFT code, 127 runs (167 atoms): 166 to 764 s each on 16 vCPUs (AMD EPYC, Intel Xeon).", "HSE06 single point in our DFT code, 4 runs (167 atoms): 463 to 773 s each on 16 vCPUs (AMD EPYC)."]}